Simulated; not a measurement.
{"formula": "MnCo2InC", "space_group": "P4/mmm", "property": "plasma frequency and Fermi velocity", "method": {"name": "r²SCAN", "program": "The DFT code and BoltzTraP2 26.3.1", "known_error": "In our tests on 28 metals, its plasma frequencies missed the measured ones by 13% in the median and were mostly too high, most of all in the magnets Fe and FeSn, at 1.7 and 2.6 times the measured."}, "notes": ["BoltzTraP2 interpolated the bands from 9265 irreducible k-points. The sums over the Fermi surface are at 300 K, without spin–orbit coupling. The plasma frequency is Drude's, unscreened. All electrons are taken to have one mean free path λ, which isn't calculated. Correlations that make electrons heavier are left out.", "These are the figures of the magnetic order that is given, and can change much with that order.", "The remaining notes are on the crystal's structure and ground state.", "r²SCAN puts the magnetic metals Cr, Fe and Co too low in energy beside many of their compounds, so one that has been made can seem unstable, most of all where that element is among its competing phases.", "r²SCAN can give a metal moments that are too large, or that the real one lacks, and can choose the wrong order."], "caution": "The crystal's structure or ground state is in some doubt; see the notes after the results.", "values": {"plasma_frequency_eV": 1.75, "rms_fermi_velocity_1e5_m_per_s": 1.99, "resistivity_times_mean_free_path_1e-16_ohm_m2": 36.9, "lowest_plasma_frequency_eV": 1.56, "highest_plasma_frequency_eV": 2.08, "resistivity_times_mean_free_path_along_best_axis_1e-16_ohm_m2": 27.3, "resistivity_times_mean_free_path_along_worst_axis_1e-16_ohm_m2": 44.7}, "structure": {"cell": {"a": 3.916, "c": 3.938}, "sites": [["Mn", "1a", 0, 0, 0], ["Co", "2e", 0, 0.5, 0.5], ["In", "1c", 0.5, 0.5, 0], ["C", "1b", 0, 0, 0.5]], "relaxed_in": "r²SCAN", "starting_structure": "a calculated one from the Alexandria database"}, "ground_state": {"method": "r²SCAN", "program": "dft", "energy_above_hull_meV_per_atom": 140, "magnetic_order": "antiferromagnetic"}, "notes_on_the_results": {"notes": ["The plasma frequency is 1.56 eV in the ab plane and 2.08 along c, with a root mean square of 1.75. On their own k-mesh, these sums have 0.36 states per eV and atom at the Fermi level.", "The resistivity times λ is 44.7 × 10⁻¹⁶ Ω m² in the ab plane and 27.3 along c, with a harmonic mean of 36.9.", "The remaining notes are on the crystal's structure and ground state.", "In its magnetic order, a distortion strains the crystal by up to 1.9%, which is averaged out in the structure that is given."]}, "run_times": {"this_property": ["r²SCAN single point with band energies, 26 runs (10 atoms, 9×9×9 k-mesh, spin-polarised): from 21 s (bands at 172 k-points) to 46 s (bands at 320 k-points) on 16 vCPUs, summing to 15 min.", "BoltzTraP2, band interpolation and Boltzmann transport, 3 runs (10 atoms, 8 bands): from 4 s (172 irreducible k-points) to 9 s (1,233 irreducible k-points) on 4 vCPUs (AMD EPYC), summing to 19 s.", "BoltzTraP2, band interpolation and Boltzmann transport, 2 runs (10 atoms, 8 bands): 25 s (3,324 irreducible k-points) and 4.1 min (9,265 irreducible k-points) on 32 vCPUs (AMD EPYC).", "Together these used 6.3 vCPU-hours."]}}